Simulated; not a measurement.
{"formula": "Ta4Ni2C", "space_group": "Fd-3m", "property": "shifts of the vibrations at Γ with pressure", "method": {"name": "harmonic modes at Γ, from force constants by perturbation theory in r²SCAN, in cells with 2% less and more volume, with the shape and atoms relaxed", "program": "The DFT code, with our own scripts for the modes and their slopes", "known_error": "In our only test on a metal, Sb, the slope was nearly twice the measured one, while in 14 insulators without moments, half of 62 measured slopes, all under 10 cm⁻¹ per GPa, were met within 0.4."}, "notes": ["A Grüneisen parameter is −d ln ν/d ln V, and a slope is that times the frequency over the bulk modulus, both at zero pressure and 0 K.", "In our tests, two codes' Grüneisen parameters differed by up to 0.15 for lines above 170 cm⁻¹, and mostly by up to 0.4 for those from 90 to 150, and none under 90 was compared. For a line near 90 cm⁻¹ that pressure softens fast, they were −5.9 and −4.4.", "In our tests on 20 non-magnetic metals in r²SCAN, 1.5 times the k-points along each axis changed the highest line's Grüneisen parameter by 3% or less in 18, and by 10 and 14% in the other two.", "The k-points can move a metal's low modes far: in our tests a denser mesh raised one by half in one metal, and made a large imaginary one real in another.", "The values leave out spin–orbit coupling."], "caution": "Some of these results are doubtful; see the notes after them.", "values": {"highest_mode_slope_cm-1_per_GPa": 3.6, "highest_mode_gruneisen_parameter": 1.26, "least_gruneisen_parameter_of_modes_from_50_cm-1": -2.1, "modes": [{"frequency_cm-1": 57, "symmetry": "Eu", "allowed_in": "neither Raman nor infrared", "gruneisen_parameter": -2.1, "slope_cm-1_per_GPa": -0.5, "kinetic_energy_and_motion": "Ta 86%"}, {"frequency_cm-1": 96, "symmetry": "Eu", "allowed_in": "neither Raman nor infrared", "gruneisen_parameter": 1.6, "slope_cm-1_per_GPa": 0.6, "kinetic_energy_and_motion": "Ta 88%"}, {"frequency_cm-1": 97, "symmetry": "T2g", "allowed_in": "Raman", "gruneisen_parameter": 1.0, "slope_cm-1_per_GPa": 0.4, "kinetic_energy_and_motion": "Ta 89%"}, {"frequency_cm-1": 98, "symmetry": "T1u", "allowed_in": "infrared", "gruneisen_parameter": 1.6, "slope_cm-1_per_GPa": 0.7, "kinetic_energy_and_motion": "Ta 74%, Ni 25%"}, {"frequency_cm-1": 101, "symmetry": "T2u", "allowed_in": "neither Raman nor infrared", "gruneisen_parameter": 1.3, "slope_cm-1_per_GPa": 0.6, "kinetic_energy_and_motion": "Ta 90%"}, {"frequency_cm-1": 103, "symmetry": "Eg", "allowed_in": "Raman", "gruneisen_parameter": 0.8, "slope_cm-1_per_GPa": 0.3, "kinetic_energy_and_motion": "Ta 100%"}, {"frequency_cm-1": 112, "symmetry": "T1g", "allowed_in": "neither Raman nor infrared", "gruneisen_parameter": 1.2, "slope_cm-1_per_GPa": 0.6, "kinetic_energy_and_motion": "Ta 96%"}, {"frequency_cm-1": 121, "symmetry": "T2u", "allowed_in": "neither Raman nor infrared", "gruneisen_parameter": 1.7, "slope_cm-1_per_GPa": 0.9, "kinetic_energy_and_motion": "Ta 85%"}, {"frequency_cm-1": 128, "symmetry": "T2g", "allowed_in": "Raman", "gruneisen_parameter": 0.5, "slope_cm-1_per_GPa": 0.2, "kinetic_energy_and_motion": "Ta 66%, Ni 34%"}, {"frequency_cm-1": 134, "symmetry": "T1u", "allowed_in": "infrared", "gruneisen_parameter": 0.8, "slope_cm-1_per_GPa": 0.4, "kinetic_energy_and_motion": "Ta 80%, Ni 19%"}, {"frequency_cm-1": 136, "symmetry": "T1u", "allowed_in": "infrared", "gruneisen_parameter": 1.1, "slope_cm-1_per_GPa": 0.6, "kinetic_energy_and_motion": "Ta 96%"}, {"frequency_cm-1": 154, "symmetry": "T1g", "allowed_in": "neither Raman nor infrared", "gruneisen_parameter": 2.0, "slope_cm-1_per_GPa": 1.3, "kinetic_energy_and_motion": "Ta 99%"}, {"frequency_cm-1": 155, "symmetry": "A2u", "allowed_in": "neither Raman nor infrared", "gruneisen_parameter": 0.7, "slope_cm-1_per_GPa": 0.5, "kinetic_energy_and_motion": "Ta 79%, Ni 21%"}, {"frequency_cm-1": 156, "symmetry": "T1u", "allowed_in": "infrared", "gruneisen_parameter": 1.5, "slope_cm-1_per_GPa": 1.0, "kinetic_energy_and_motion": "Ta 97%"}, {"frequency_cm-1": 157, "symmetry": "T2u", "allowed_in": "neither Raman nor infrared", "gruneisen_parameter": 1.3, "slope_cm-1_per_GPa": 0.8, "kinetic_energy_and_motion": "Ta 95%"}, {"frequency_cm-1": 157, "symmetry": "A1g", "allowed_in": "Raman", "gruneisen_parameter": 1.0, "slope_cm-1_per_GPa": 0.7, "kinetic_energy_and_motion": "Ta 99%"}, {"frequency_cm-1": 162, "symmetry": "A2u", "allowed_in": "neither Raman nor infrared", "gruneisen_parameter": 1.2, "slope_cm-1_per_GPa": 0.8, "kinetic_energy_and_motion": "Ta 80%, Ni 19%"}, {"frequency_cm-1": 195, "symmetry": "T1u", "allowed_in": "infrared", "gruneisen_parameter": 1.5, "slope_cm-1_per_GPa": 1.2, "kinetic_energy_and_motion": "Ni 75%, Ta 25%"}, {"frequency_cm-1": 197, "symmetry": "T2g", "allowed_in": "Raman", "gruneisen_parameter": 1.46, "slope_cm-1_per_GPa": 1.2, "kinetic_energy_and_motion": "Ni 61%, Ta 39%"}, {"frequency_cm-1": 201, "symmetry": "T1g", "allowed_in": "neither Raman nor infrared", "gruneisen_parameter": 1.94, "slope_cm-1_per_GPa": 1.6, "kinetic_energy_and_motion": "Ni 95%"}, {"frequency_cm-1": 206, "symmetry": "T2g", "allowed_in": "Raman", "gruneisen_parameter": 1.56, "slope_cm-1_per_GPa": 1.3, "kinetic_energy_and_motion": "Ta 91%"}, {"frequency_cm-1": 212, "symmetry": "T2u", "allowed_in": "neither Raman nor infrared", "gruneisen_parameter": 2.26, "slope_cm-1_per_GPa": 1.9, "kinetic_energy_and_motion": "Ni 75%, Ta 25%"}, {"frequency_cm-1": 213, "symmetry": "T2g", "allowed_in": "Raman", "gruneisen_parameter": 1.65, "slope_cm-1_per_GPa": 1.4, "kinetic_energy_and_motion": "Ni 85%, Ta 15%"}, {"frequency_cm-1": 217, "symmetry": "Eg", "allowed_in": "Raman", "gruneisen_parameter": 1.78, "slope_cm-1_per_GPa": 1.6, "kinetic_energy_and_motion": "Ni 100%"}, {"frequency_cm-1": 221, "symmetry": "Eu", "allowed_in": "neither Raman nor infrared", "gruneisen_parameter": 2.22, "slope_cm-1_per_GPa": 2.0, "kinetic_energy_and_motion": "Ni 74%, Ta 26%"}, {"frequency_cm-1": 225, "symmetry": "A1g", "allowed_in": "Raman", "gruneisen_parameter": 1.26, "slope_cm-1_per_GPa": 1.2, "kinetic_energy_and_motion": "Ni 99%"}, {"frequency_cm-1": 232, "symmetry": "A2u", "allowed_in": "neither Raman nor infrared", "gruneisen_parameter": 1.7, "slope_cm-1_per_GPa": 1.6, "kinetic_energy_and_motion": "Ni 60%, Ta 40%"}, {"frequency_cm-1": 251, "symmetry": "T1u", "allowed_in": "infrared", "gruneisen_parameter": 2.05, "slope_cm-1_per_GPa": 2.1, "kinetic_energy_and_motion": "Ni 62%, Ta 38%"}, {"frequency_cm-1": 631, "symmetry": "T2u", "allowed_in": "neither Raman nor infrared", "gruneisen_parameter": 1.32, "slope_cm-1_per_GPa": 3.4, "kinetic_energy_and_motion": "C 96%; stretches Ta–C"}, {"frequency_cm-1": 658, "symmetry": "T1u", "allowed_in": "infrared", "gruneisen_parameter": 1.3, "slope_cm-1_per_GPa": 3.5, "kinetic_energy_and_motion": "C 95%; stretches Ta–C"}, {"frequency_cm-1": 690, "symmetry": "T1u", "allowed_in": "infrared", "gruneisen_parameter": 1.23, "slope_cm-1_per_GPa": 3.5, "kinetic_energy_and_motion": "C 100%; stretches Ta–C"}, {"frequency_cm-1": 701, "symmetry": "Eu", "allowed_in": "neither Raman nor infrared", "gruneisen_parameter": 1.2, "slope_cm-1_per_GPa": 3.4, "kinetic_energy_and_motion": "C 100%; stretches Ta–C"}, {"frequency_cm-1": 703, "symmetry": "A2u", "allowed_in": "neither Raman nor infrared", "gruneisen_parameter": 1.26, "slope_cm-1_per_GPa": 3.6, "kinetic_energy_and_motion": "C 100%; stretches Ta–C"}], "bulk_modulus_GPa": 245}, "structure": {"origin_choice": 2, "cell": {"a": 11.615}, "sites": [["Ta", "16c", 0, 0, 0], ["Ta", "48f", 0.4418, 0.125, 0.125], ["Ni", "32e", 0.2051, 0.2051, 0.2051], ["C", "16d", 0.5, 0.5, 0.5]], "relaxed_in": "r²SCAN", "starting_structure": "a calculated one from the Materials Project"}, "ground_state": {"method": "r²SCAN", "program": "dft", "energy_above_hull_meV_per_atom": 0, "magnetic_order": "none"}, "notes_on_the_results": {"notes": ["If it's really a metal, free electrons largely hide the infrared lines.", "A separate calculation of its harmonic spectrum, by frozen waves, found no imaginary mode at its own wavevectors."]}, "run_times": {"this_property": ["r²SCAN relaxation in a fixed cell, 3 runs (28 atoms, 6×6×6 k-mesh, 3 steps): 19 to 26 s each on 16 vCPUs (Intel Xeon), summing to 65 s.", "r²SCAN DFPT Γ-point phonons with their ground state, 3 runs (28 atoms, 6×6×6 k-mesh): 1.8 to 2.7 h each on 16 vCPUs (Intel Xeon), summing to 6.5 h.", "Together these used 105 vCPU-hours."]}}